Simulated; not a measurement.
{"material": "amorphous As₄₅Se₅₅", "family": "selector and phase-change alloys", "design": {"base": "As", "second": "Se", "second_percent": 55, "third": null, "third_percent": 0, "fourth": null, "fourth_percent": 0}, "nominal_atomic_percent": {"As": 45.0, "Se": 55.0}, "method": "A learned potential (a NEP) cooled 6 melts of about 100 atoms (starting temperature 1200 K) at 0.7 K/ps, under 0.3 GPa, and another, PET-MAD, annealed them. r²SCAN+rVV10 then relaxed each glass's atoms and volume at 0 K. The melts were cooled under a load, which was chosen to bring six trial glasses near their measured densities. So fast a quench leaves more disorder than a real glass has, and the composition may really crystallise or unmix. VASP then calculated the cells in r²SCAN+rVV10 at one k-point, without spin. A cell counts as relaxed if no force is over 0.15 eV/Å. A learned potential proposes how the ions follow a strain or a field, and directions in which it slides are pinned. That can leave one cell's modulus a fifth too high. The moduli are Voigt's averages, an upper bound. Neighbours are counted within 0.4 Å of the sum of their covalent radii but not across four-membered rings, and their means are over the atoms. The mean bond length averages each kind of bond's median. The formation energy is from the elements' crystals and molecules, whose runs had their own cutoff and k-meshes, with no correction. The electrons' responses are plain r²SCAN's. The spectrum is of independent electrons on a finer mesh, with the empty bands raised by HSE06's shift. Tauc's line is fitted where α is 100,000 to 400,000 per cm. The index is at 1550 nm, from that spectrum alone. The index leaves out the defects' absorption, below the Tauc gap or under 0.25 eV in r²SCAN. A nearly gapless cell's index can be a fifth from the others'.", "check_against_measurements": {"summary": "Against measurements on chalcogenide films and glasses, this method's mean error, and its root-mean-square error in a change, were: density 3% low and 4% (32 cases, and 1 with no value); Young's modulus 14% low and 20% (32 cases); index 7% high and 11% (18 cases); dielectric constant κ 4% high and 24% (8 cases, and 2 with no value); Tauc gap 22% low and 29% (27 cases). Over amorphous materials of all sorts, they were 1% high and 2% for 50 bond lengths, and 1% high and 13% for 53 coordination numbers. Between like materials the Tauc gap did no better than predicting no change. There were too few cases to judge dielectric constant κ. No formation energy or thermal conductivity was compared.", "properties": {"density": {"bar": "met", "least_change_taken_as_resolved": "10%"}, "Young's modulus": {"bar": "missed, with an error in a change of 20%, against a bar of 13% and 44% for predicting no change", "least_change_taken_as_resolved": "22%"}, "refractive index": {"bar": "missed, with an error in a change of 11%, against a bar of 3.5% and 22% for predicting no change", "least_change_taken_as_resolved": "13%"}, "mean bond length": {"bar": "missed, with an error in a change of 2.7% among films, against a bar of 2% and 22% for predicting no change", "least_change_taken_as_resolved": "4%"}, "mean coordination number": {"bar": "missed, with an error in a change of 13% (15% among films), against a bar of 10% and 69% for predicting no change", "least_change_taken_as_resolved": "17%"}}, "failed": {"Tauc gap, between like materials": "an error in a change of 29%, against a bar of 9% and 24% for predicting no change"}}, "remarks": ["Tauc's line is fitted to the cells' mean r²SCAN spectrum of independent electrons, raised by that much, where α is 100,000 to 400,000 cm⁻¹."], "density_g_per_cm3": {"mean": 4.424, "standard_error": 0.021, "cells": 6}, "youngs_modulus_gpa": {"mean": 15.233, "standard_error": 0.692, "cells": 6}, "refractive_index": {"mean": 2.918, "standard_error": 0.026, "cells": 4}, "static_dielectric_constant": {"mean": 11.758, "standard_error": 0.808, "cells": 4}, "tauc_gap_ev": {"mean": 1.508, "standard_error": 0.026, "cells": 4}, "mean_coordination": {"mean": 2.45, "standard_error": 0.005, "cells": 6}, "mean_bond_length_angstrom": {"mean": 2.438, "standard_error": 0.001, "cells": 6}, "formation_energy_ev_per_atom": {"mean": -0.024, "standard_error": 0.002, "cells": 6}, "reuss_lower_bound_on_youngs_modulus_gpa": 12.528, "neighbours": {"As": {"As": {"number": 0.615, "median_distance_angstrom": 2.522}, "Se": {"number": 2.396, "median_distance_angstrom": 2.428}}, "Se": {"As": {"number": 1.961, "median_distance_angstrom": 2.428}, "Se": {"number": 0.03, "median_distance_angstrom": 2.36}}}, "spectrum": {"note": "Near and below the gap it includes the defect states that so fast a quench leaves.", "photon_energy_ev": [0.5, 1.0, 1.5, 2.0, 2.5, 3.0, 3.5, 4.0, 4.5], "epsilon_2": [0.0, 0.0, 0.359, 2.102, 5.401, 8.292, 9.663, 10.064, 10.273]}, "notes_on_the_results": {"remarks": ["HSE06's highest filled and lowest empty levels at Γ, which may be a defect's, lie 1.41, 1.63, 1.49, 1.69 eV apart in the cells. It puts the six levels on each side of the gap 0.48 eV further apart, on average, than r²SCAN does.", "The cells' own indices are 2.970, 2.907, 2.946, 2.849, and those cells' mean density is 4.413 g/cm³."]}, "run_times": ["melt and quench on a learned NEP in LAMMPS, and an anneal on PET-MAD-S 1.6, 6 runs (98 to 102 atoms): 1,092 to 1,535 s each on 4 vCPUs (AMD EPYC).", "r²SCAN+rVV10 relaxation in VASP, 6 runs (98 to 102 atoms): 554 to 2,174 s each on 16 vCPUs (AMD EPYC, Intel Xeon).", "r²SCAN response to a field in VASP, 4 runs (98 to 102 atoms): 1,520 to 2,463 s each on 16 vCPUs (AMD EPYC).", "r²SCAN+rVV10 force constants in VASP, 4 runs (98 to 102 atoms): 531 to 682 s each on 16 vCPUs (AMD EPYC).", "r²SCAN+rVV10 elastic constants in VASP, 6 runs (98 to 102 atoms): 700 to 1,324 s each on 16 vCPUs (AMD EPYC, Intel Xeon).", "HSE06 levels in VASP, 4 runs (98 to 102 atoms): 207 to 293 s each on 16 vCPUs (AMD EPYC, Intel Xeon).", "r²SCAN optical spectrum in VASP, 4 runs (98 to 102 atoms): 321 to 637 s each on 16 vCPUs (AMD EPYC)."]}